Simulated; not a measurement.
{"formula": "SnNb2O6", "space_group": "C2/c", "property": "relaxed structure and ground state", "method": {"name": "r²SCAN+D4", "program": "dft", "in_general": "The crystal is relaxed with density functional theory in a plane-wave PAW code, using r²SCAN+D4, with spin. That is r²SCAN, a meta-GGA functional, with the D4 correction for dispersion forces. DFT starts from a learned potential's guess (PET-MAD or PET-OMat) where that lies near the starting structure, and from the starting structure too where the guess goes far. A few collinear magnetic orders are tried wherever a moment survives, and the relaxation keeps the starting symmetry unless such an order lowers it. All this is at 0 K, for perfectly ordered crystals, without zero-point energy, spin–orbit coupling or a Hubbard U. D4 adds an attraction between pairs of atoms, whose strength goes by their elements, their numbers of neighbours and their estimated charges, and a term for triples. For many elements the pairs' strength can change abruptly with the number of neighbours, which put steps of up to 40 meV per atom in the energies of their measured crystals as we scaled the cells. Such steps turned up with Be, Na, Mg, K, Ca, Cr, Mn, Fe, Co, Ni, Rb, Sr, Tc, Ru, Pd, In, Sn, Cs, Ba, Eu, Re, Os, Tl and Pb, though seldom with some of them. Smaller ones, of up to about 7 meV per atom, also turned up with some of the other elements, most often Mo and W."}, "notes": ["The dispersion term of r²SCAN+D4 can change abruptly with an atom's number of neighbours. As we scaled measured crystals' cells, this put steps of up to 7 meV per atom in the energies of some with Sn. We didn't check this crystal or its elements' references for such a step. One could make its cell and energy wrong."], "structure": {"cell": {"a": 17.112, "b": 4.88, "c": 5.567, "beta": 91.24}, "sites": [["Sn", "4e", 0, 0.2298, 0.25], ["Nb", "8f", 0.1697, 0.2405, 0.6752], ["O", "8f", 0.0727, 0.0797, 0.5923], ["O", "8f", 0.143, 0.4594, 0.9288], ["O", "8f", 0.2192, 0.0617, 0.3508]], "relaxed_in": "r²SCAN+D4", "starting_structure": "a measured one from the Crystallography Open Database", "before_relaxation": {"space_group": "C2/c", "cell": {"a": 17.093, "b": 4.877, "c": 5.558, "beta": 90.85}, "sites": [["Sn", "4e", 0, 0.2405, 0.25], ["Nb", "8f", 0.1699, 0.2419, 0.6723], ["O", "8f", 0.0731, 0.0799, 0.5987], ["O", "8f", 0.1426, 0.4581, 0.9308], ["O", "8f", 0.2192, 0.0632, 0.3527]]}}, "values": {"volume_Å3_per_atom": 12.91, "density_g_per_cm3": 5.72, "formation_energy_eV_per_atom": -2.634, "band_gap_eV": 1.91, "least_direct_gap_eV": 2.01, "magnetic_order": "none"}, "measured": ["Measured at an unlisted temperature: a = 17.093 Å, b = 4.877 Å, c = 5.558 Å and β = 90.85° (Ercit and Černý, The Canadian Mineralogist 26, 899, 1988; COD 9004194). The relaxed volume is 0.3% larger. In the measured cell, the relaxed fractional coordinates put every atom within 0.06 Å of its measured place."], "notes_on_the_results": {"notes": ["Relaxed SnNb₂O₆: space group C2/c, 18 atoms in the primitive cell, 12.91 Å³ per atom, 5.72 g/cm³", "Neighbours: Sn has 4 O (2 at 2.16 and 2 at 2.37 Å) [SnO₄, all to one side, with angles of 76, 79, 91 and 144°]. Nb has 6 O at 1.84 to 2.19 Å [NbO₆ octahedron, uneven bonds, angles 76 to 101°]. O1 has 1 Nb at 1.88 Å and 2 Sn at 2.16 and 2.37 Å. O2 has 2 Nb at 1.84 and 2.05 Å (151° apart). O3 has 3 Nb (1 at 1.95, 1 at 2.14 and 1 at 2.19 Å). The shortest Nb–Nb distance is 3.41 Å, Sn–Sn 3.57 Å and Sn–Nb 3.71 Å.", "Formation energy: −2.634 eV per atom, from grey Sn (space group Fd-3m), bcc Nb (space group Im-3m) and O₂ molecules.", "Magnetism: no moments survive from a start with parallel spins.", "Band gap (r²SCAN+D4): 1.91 eV, indirect, from the zone-boundary point k = (1, 0, 0) to a point near k = (0.97, 0.27, −0.13). The least direct gap is 2.01 eV, at a point near k = (0.98, 0.19, 0.06). Here k is in the reciprocal axes of the conventional cell."]}, "run_times": {"this_calculation": ["r²SCAN+D4 single point (18 atoms, 36 k-points, spin-polarised): 20 s on 4 vCPUs (Intel Xeon).", "r²SCAN+D4 single point (18 atoms, 196 k-points): 16 s on 16 vCPUs (Intel Xeon).", "r²SCAN+D4 relaxation (18 atoms, 36 k-points, 7 steps): 7 s on 16 vCPUs (AMD EPYC).", "r²SCAN+D4 single point with band energies (18 atoms, 36 k-points, bands at 94 k-points): 9 s on 16 vCPUs (AMD EPYC).", "r²SCAN+D4 single point with band energies, 2 runs (18 atoms, 36 k-points): 14 s (bands at 38 k-points) and 14 s (bands at 15 k-points) on 4 vCPUs (Intel Xeon).", "Together these used 12 vCPU-minutes."]}}